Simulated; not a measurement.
{"formula": "Li2PuGeSe4", "space_group": "P2/m", "property": "altermagnetism and spin splitting", "method": {"name": "r²SCAN", "program": "dft", "known_error": "Its classing of a given order agreed with a second analysis for all 137 antiferromagnets in our tests, so it is as sure as the calculated order and structure."}, "notes": ["These values belong to the calculated collinear order, which may well not be the real one, and another order would have others.", "The values leave out spin–orbit coupling.", "The remaining notes are on the crystal's structure and ground state.", "A partly filled 5f shell has several states in r²SCAN, and a calculation can end in one that is up to 0.1 eV per atom above the lowest, with another gap and another ranking of the magnetic orders.", "The moments on plutonium are the spins alone, without the orbital moment, which opposes the spin and is usually as large or larger. The real moments on plutonium, and their order, may be quite different, or they may vanish. With five 5f electrons plutonium's real moment is about 1 μB at most, and with six it is zero, so a larger spin here doesn't mean a larger real moment.", "r²SCAN puts the filled 5f levels of plutonium too high and the empty ones too low, so the real gap may be much wider than r²SCAN's.", "r²SCAN can choose the wrong magnetic order, or give one to a crystal that really has none."], "caution": "The crystal's structure or ground state is in some doubt; see the notes after the results.", "structure": {"cell": {"a": 6.767, "b": 4.056, "c": 7.016, "beta": 109.88}, "sites": [["Li", "1a", 0, 0, 0], ["Li", "1f", 0, 0.5, 0.5], ["Pu", "1e", 0.5, 0.5, 0], ["Ge", "1g", 0.5, 0, 0.5], ["Se", "2m", 0.2494, 0, 0.7452], ["Se", "2n", 0.2562, 0.5, 0.2512]], "relaxed_in": "r²SCAN", "starting_structure": "a calculated one from the Alexandria database"}, "values": {"is_altermagnet": false, "largest_spin_moment_within_a_sphere_μB": 4.33}, "ground_state": {"method": "r²SCAN", "program": "dft", "energy_above_hull_meV_per_atom": 91, "magnetic_order": "antiferromagnetic"}, "notes_on_the_results": {"notes": ["In the calculated order, spins are opposed in all of the Pu–Pu pairs at 4.06 Å. The real crystal's pattern can be another.", "It isn't an altermagnet, since a translation takes one spin's atoms to the other's, which makes the two spins' bands the same at every k-point. None of the orders that were searched is one.", "The remaining notes are on the crystal's structure and ground state.", "The ground state's band edges weren't searched for again with spin–orbit coupling, so its gap with that may be too wide."]}}